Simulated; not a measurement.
{"formula": "Fr4KBr5", "space_group": "I4/m", "property": "relaxed structure and formation energy", "method": {"name": "r²SCAN+rVV10", "program": "dft", "known_error": "On compounds with a large volume per atom in our tests, it missed measured formation enthalpies by 0.06 eV per atom and volumes by 1.7% on average."}, "notes": ["A learned potential took the relaxation's first steps, and DFT finished it. No distortion of lower symmetry was looked for, except any that an order of spins or orbitals brings, so the crystal may be unstable against one.", "The values with spin–orbit coupling rest on a further run, with no atom moved. All the others leave it out.", "The hull is built from a list of measured and predicted phases of these elements, in the same method. Most of those were relaxed by a learned potential and then loosely by DFT, which in a few left the potential's cell as it was.", "A label such as Br1 counts that element's sites, in the structure's order.", "The formation energy is relative to bcc Fr (a calculated form, as the solid has never been made), bcc K and solid Br₂.", "Our list of phases has no other structure of this formula, so none was compared.", "Nearly all the compounds of Fr from which the hull is built are copies of like elements' compounds, so a missing competing phase is likelier than usual.", "Francium has no stable isotope, so this crystal is radioactive.", "The gap of a halide in r²SCAN+rVV10 is typically 25 to 35% too narrow, by our tests.", "With spin–orbit coupling a gap in r²SCAN+rVV10 is usually too narrow, so it needn't be nearer the real one than the gap without."], "values": {"formation_energy_eV_per_atom": -1.931, "energy_above_hull_meV_per_atom": 59, "band_gap_eV": 4.35, "gap_is_direct": true, "least_direct_gap_eV": 4.35, "density_g_per_cm3": 4.72, "volume_Å3_per_atom": 46.85, "magnetic_order": "none", "formation_energy_with_spin_orbit_eV_per_atom": -1.931, "band_gap_with_spin_orbit_eV": 4.15, "least_direct_gap_with_spin_orbit_eV": 4.22, "dimensions_of_bonding": 3, "is_polar": false, "nearest_neighbours_Å": {"K–Br": 3.33, "Fr–Br": 3.59}, "neighbours": {"Fr": "6 Br at 3.59 to 3.76 Å [FrBr₆ octahedron, angles 80 to 96°]", "K": "6 Br (4 at 3.33 and 2 at 3.62 Å) [KBr₆ octahedron]", "Br1": "4 Fr at 3.59 Å and 2 K at 3.62 Å", "Br2": "1 K at 3.33 Å and 5 Fr at 3.64 to 3.76 Å"}, "lowest_mixture_of_other_formulas": [{"formula": "FrBr", "space_group": "Pm-3m", "share_of_atoms": 0.8, "formation_energy_eV_per_atom": -1.992, "structure_is_by_analogy": true}, {"formula": "KBr", "space_group": "Fm-3m", "share_of_atoms": 0.2, "formation_energy_eV_per_atom": -1.979, "structure_is_from": "the Materials Project"}], "energy_above_that_mixture_meV_per_atom": 59}, "structure": {"cell": {"a": 11.37, "c": 7.247}, "sites": [["Fr", "8h", 0.1976, 0.4088, 0], ["K", "2a", 0, 0, 0], ["Br", "2b", 0, 0, 0.5], ["Br", "8h", 0.0961, 0.7237, 0]], "relaxed_in": "r²SCAN+rVV10", "before_relaxation": {"source": "a guess, made by putting other elements into another crystal's structure, with its cell estimated from like compounds, by learned potentials and a fit to DFT's volumes", "space_group": "I4/m", "cell": {"a": 11.557, "c": 7.341}, "sites": [["Fr", "8h", 0.1992, 0.4067, 0], ["K", "2a", 0, 0, 0], ["Br", "2b", 0, 0, 0.5], ["Br", "8h", 0.0956, 0.7185, 0]]}}, "notes_on_the_results": {"notes": ["The relaxed crystal is itself among the listed phases, one built by analogy with a form of Cs₄KBr₅.", "No moments survive from a start with parallel spins.", "The band gap is direct, at Γ."]}, "run_times": {"relaxation_and_ground_state": ["The learned potential PET-MAD, first guess at the structure, which DFT may not use (10 atoms): 14 s on 4 vCPUs (Intel Xeon).", "r²SCAN+rVV10 single point, 2 runs (10 atoms): 36 s (3×3×3 k-mesh) and 80 s (24 k-points, spin-polarised) on 4 vCPUs (Intel Xeon).", "r²SCAN+rVV10 relaxation (10 atoms, 24 k-points, 6 steps): 2.9 min on 4 vCPUs (Intel Xeon).", "r²SCAN+rVV10 relaxation (10 atoms, 96 k-points, 2 steps): 44 s on 16 vCPUs (Intel Xeon).", "r²SCAN+rVV10 single point with band energies (10 atoms, 24 k-points, bands at 36 k-points): 29 s on 16 vCPUs (Intel Xeon).", "r²SCAN+rVV10 single point with band energies (10 atoms, 24 k-points, bands at 6 k-points): 37 s on 4 vCPUs (Intel Xeon).", "r²SCAN+rVV10+SOC single point with band energies, 2 runs (10 atoms, 3×3×3 k-mesh): 29 s (bands at 8 k-points) and 2.8 min (with a search for the band edges over many further k-points) on 16 vCPUs (AMD EPYC).", "Together these used 95 vCPU-minutes."]}}